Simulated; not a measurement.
{"material": "amorphous As₄₀Ge₂₅Se₃₅", "family": "selector and phase-change alloys", "design": {"base": "Ge", "second": "Se", "second_percent": 35, "third": "As", "third_percent": 40, "fourth": null, "fourth_percent": 0}, "nominal_atomic_percent": {"As": 40.0, "Ge": 25.0, "Se": 35.0}, "method": "One cell of this glass, which learned potentials quenched from the melt and DFT then relaxed. One cell's values scatter about the glass's. The melts were cooled under a load, which was chosen to bring six trial glasses near their measured densities. So fast a quench leaves more disorder than a real glass has, and the composition may really crystallise or unmix. VASP then calculated the cells in r²SCAN+rVV10 at one k-point, without spin. A learned potential proposes how the ions follow a strain or a field, and directions in which it slides are pinned. That can leave one cell's modulus a fifth too high. The moduli are Voigt's averages, an upper bound. Neighbours are counted within 0.4 Å of the sum of their covalent radii but not across four-membered rings, and their means are over the atoms. The mean bond length averages each kind of bond's median. The formation energy is from the elements' crystals and molecules, with no correction. The electrons' responses are plain r²SCAN's. The spectrum is of independent electrons on a finer mesh, with the empty bands raised by HSE06's shift. Tauc's line is fitted where α is 100,000 to 400,000 per cm. The index is at 1550 nm, from that spectrum alone. The index leaves out the defects' absorption, below the Tauc gap or under 0.25 eV in r²SCAN. A nearly gapless cell's index can be a fifth from the others'.", "check_against_measurements": {"summary": "Against measurements on chalcogenide films and glasses, this method's mean error, and its root-mean-square error in a change, were: density 3% low and 4% (32 cases, and 1 with no value); Young's modulus 14% low and 20% (32 cases); index 7% high and 11% (18 cases); dielectric constant κ 4% high and 24% (8 cases, and 2 with no value); Tauc gap 22% low and 29% (27 cases). Over amorphous materials of all sorts, they were 1% high and 2% for 50 bond lengths, and 1% high and 13% for 53 coordination numbers. Between like materials the Tauc gap did no better than predicting no change. There were too few cases to judge dielectric constant κ. No formation energy or thermal conductivity was compared.", "properties": {"density": {"bar": "met", "least_change_taken_as_resolved": "10%"}, "Young's modulus": {"bar": "missed, with an error in a change of 20%, against a bar of 13% and 44% for predicting no change", "least_change_taken_as_resolved": "22%"}, "refractive index": {"bar": "missed, with an error in a change of 11%, against a bar of 3.5% and 22% for predicting no change", "least_change_taken_as_resolved": "13%"}, "mean bond length": {"bar": "missed, with an error in a change of 2.7% among films, against a bar of 2% and 22% for predicting no change", "least_change_taken_as_resolved": "4%"}, "mean coordination number": {"bar": "missed, with an error in a change of 13% (15% among films), against a bar of 10% and 69% for predicting no change", "least_change_taken_as_resolved": "17%"}}, "failed": {"Tauc gap, between like materials": "an error in a change of 29%, against a bar of 9% and 24% for predicting no change"}}, "atoms_in_the_cell": {"As": 40, "Ge": 25, "Se": 35}, "density_g_per_cm3": 4.644, "youngs_modulus_gpa": 25.588, "mean_coordination": 2.92, "mean_bond_length_angstrom": 2.447, "formation_energy_ev_per_atom": -0.041, "static_dielectric_constant": 13.93, "refractive_index": 3.455, "tauc_gap_ev": 0.838, "bulk_modulus_gpa": 19.476, "shear_modulus_gpa": 9.987, "electronic_dielectric_constant": 10.442, "hse06_gap_between_levels_at_gamma_ev": 0.928, "failures": [], "structure_from_the_learned_potential": {"cubic_cell_side_angstrom": 13.892, "positions_angstrom": {"As": [[1.484, 11.3, 4.789], [3.415, 9.847, 4.348], [6.722, 2.929, 12.947], [12.512, 10.82, 1.75], [11.409, 8.652, 8.849], [12.44, 6.306, 11.788], [4.177, 8.842, 8.26], [10.468, 6.864, 5.238], [0.754, 10.712, 7.107], [12.871, 5.032, 6.658], [8.801, 13.468, 12.024], [12.99, 6.806, 3.02], [12.936, 9.123, 6.118], [10.608, 7.495, 2.875], [3.966, 4.302, 12.032], [13.584, 1.087, 0.732], [12.808, 3.162, 8.338], [7.753, 4.463, 4.523], [2.909, 2.084, 12.262], [5.209, 7.453, 2.85], [12.182, 4.475, 2.825], [13.234, 9.774, 12.179], [8.346, 4.838, 2.107], [9.667, 8.722, 10.61], [1.898, 8.554, 7.33], [0.35, 9.235, 4.01], [2.41, 5.818, 9.663], [2.041, 5.831, 12.148], [11.058, 4.433, 5.004], [12.78, 6.632, 9.33], [12.999, 10.272, 9.715], [0.028, 4.342, 12.245], [2.159, 7.792, 4.886], [9.596, 11.291, 12.843], [0.984, 7.848, 9.578], [4.879, 3.877, 0.382], [8.058, 6.918, 4.759], [6.126, 9.096, 1.154], [11.785, 11.687, 11.721], [11.784, 1.094, 7.023]], "Ge": [[10.487, 12.076, 1.09], [7.298, 8.147, 6.837], [4.817, 13.724, 5.472], [10.461, 0.357, 10.337], [0.316, 3.427, 3.685], [3.227, 1.986, 1.3], [11.238, 0.573, 1.383], [10.674, 3.804, 9.352], [13.517, 1.076, 4.049], [10.841, 9.942, 3.347], [3.713, 9.216, 0.545], [7.237, 12.396, 10.419], [8.094, 2.582, 1.07], [0.8, 3.933, 9.949], [4.725, 10.319, 6.362], [6.226, 5.801, 1.328], [6.537, 5.071, 7.927], [5.231, 0.996, 12.318], [13.284, 13.557, 12.601], [8.959, 6.44, 10.131], [5.354, 0.524, 2.026], [5.029, 2.761, 6.135], [1.53, 10.797, 12.787], [7.81, 9.528, 9.147], [12.151, 8.845, 0.323]], "Se": [[10.265, 2.329, 0.132], [3.178, 1.525, 5.331], [2.109, 1.933, 9.949], [2.119, 10.887, 1.2], [13.79, 7.161, 0.795], [5.349, 4.406, 4.427], [0.003, 0.283, 6.259], [7.714, 0.805, 2.533], [1.473, 12.869, 11.61], [2.157, 3.954, 2.323], [8.214, 11.764, 8.346], [9.087, 2.079, 9.342], [9.787, 5.56, 8.04], [8.963, 11.298, 2.755], [11.161, 0.908, 3.743], [10.398, 4.921, 11.564], [6.917, 10.103, 5.5], [5.014, 12.496, 3.47], [6.49, 7.363, 13.405], [5.307, 13.085, 13.85], [11.529, 13.133, 8.463], [10.069, 8.058, 13.777], [11.241, 10.713, 5.566], [1.071, 4.359, 5.74], [4.122, 12.388, 7.29], [6.69, 5.899, 10.271], [6.72, 1.092, 6.122], [3.224, 9.322, 12.076], [5.094, 7.06, 6.917], [5.543, 0.168, 10.105], [12.38, 1.476, 11.286], [6.365, 10.238, 10.984], [3.066, 7.204, 1.711], [0.795, 13.672, 2.419], [4.644, 3.59, 8.293]]}}, "structure_relaxed_by_dft": {"cubic_cell_side_angstrom": 13.941, "positions_angstrom": {"As": [[1.806, 11.327, 4.975], [3.632, 9.69, 4.696], [6.701, 2.958, 12.947], [12.57, 10.842, 1.663], [11.208, 8.682, 8.857], [12.454, 6.35, 11.72], [5.037, 8.869, 8.696], [10.45, 6.874, 5.198], [0.836, 10.82, 7.231], [12.915, 5.071, 6.621], [8.843, 13.592, 12.174], [13.167, 6.899, 3.046], [13.106, 9.264, 6.187], [10.768, 7.548, 2.897], [3.912, 4.329, 12.053], [13.672, 1.207, 0.788], [12.797, 3.202, 8.315], [7.741, 4.413, 4.398], [2.866, 2.083, 12.257], [5.253, 7.467, 2.823], [12.277, 4.579, 2.769], [13.232, 9.873, 12.137], [8.35, 4.787, 2.008], [9.466, 8.681, 10.657], [2.08, 8.752, 7.599], [0.56, 9.314, 4.135], [2.252, 5.826, 9.649], [1.959, 5.847, 12.153], [11.11, 4.453, 4.923], [12.673, 6.675, 9.241], [12.765, 10.336, 9.684], [13.886, 4.358, 12.215], [2.16, 7.781, 5.277], [9.581, 11.359, 12.84], [0.861, 7.868, 9.571], [4.866, 3.897, 0.353], [8.052, 6.864, 4.512], [6.046, 9.153, 1.075], [11.766, 11.784, 11.674], [11.766, 1.147, 7.047]], "Ge": [[10.563, 12.139, 1.024], [7.656, 7.914, 6.754], [4.88, 13.694, 5.465], [10.581, 0.336, 10.479], [0.308, 3.411, 3.64], [3.209, 2.01, 1.301], [11.303, 0.602, 1.34], [10.682, 3.795, 9.418], [13.525, 1.076, 4.016], [10.948, 10.001, 3.327], [3.627, 9.163, 0.515], [7.27, 12.594, 10.584], [8.117, 2.553, 0.983], [0.747, 3.84, 9.943], [5.075, 10.242, 6.633], [6.246, 5.822, 1.256], [6.495, 4.998, 7.944], [5.196, 1.057, 12.33], [13.353, 13.584, 12.755], [8.854, 6.403, 10.099], [5.341, 0.51, 2.035], [4.96, 2.761, 6.056], [1.515, 10.857, 12.8], [7.398, 9.601, 9.461], [12.125, 8.888, 0.22]], "Se": [[10.316, 2.362, 0.084], [3.163, 1.388, 5.315], [2.088, 1.875, 9.919], [2.118, 10.899, 1.17], [13.837, 7.279, 0.76], [5.314, 4.444, 4.382], [13.811, 0.24, 6.231], [7.754, 0.761, 2.434], [1.533, 12.945, 11.673], [2.244, 3.961, 2.404], [8.123, 11.732, 8.541], [9.131, 2.044, 9.515], [9.739, 5.489, 8.047], [9.06, 11.338, 2.719], [11.157, 0.961, 3.706], [10.383, 4.955, 11.582], [7.204, 10.087, 5.614], [5.125, 12.475, 3.46], [6.502, 7.402, 13.39], [5.24, 13.188, 13.857], [11.62, 13.243, 8.494], [10.064, 8.049, 13.712], [11.37, 10.821, 5.51], [1.043, 4.341, 5.727], [4.297, 12.38, 7.343], [6.615, 5.779, 10.303], [6.721, 1.161, 6.051], [3.099, 9.219, 12.112], [5.286, 7.11, 7.031], [5.627, 0.33, 10.117], [12.469, 1.478, 11.403], [6.312, 10.598, 11.438], [3.056, 7.2, 1.756], [0.766, 13.695, 2.437], [4.459, 3.651, 8.17]]}}, "run_times": ["melt and quench on a learned NEP in LAMMPS, and an anneal on PET-MAD-S 1.6, 6 runs (100 atoms): 1,120 to 1,478 s each on 4 vCPUs (AMD EPYC).", "r²SCAN+rVV10 relaxation in VASP, 6 runs (100 atoms): 368 to 1,122 s each on 16 vCPUs (AMD EPYC, Intel Xeon).", "r²SCAN response to a field in VASP, 4 runs (100 atoms): 2,252 to 4,061 s each on 16 vCPUs (AMD EPYC, Intel Xeon).", "r²SCAN+rVV10 force constants in VASP, 4 runs (100 atoms): 419 to 735 s each on 16 vCPUs (AMD EPYC, Intel Xeon).", "r²SCAN+rVV10 elastic constants in VASP, 6 runs (100 atoms): 614 to 961 s each on 16 vCPUs (AMD EPYC, Intel Xeon).", "HSE06 levels in VASP, 4 runs (100 atoms): 115 to 214 s each on 16 vCPUs (AMD EPYC, Intel Xeon).", "r²SCAN optical spectrum in VASP, 4 runs (100 atoms): 337 to 696 s each on 16 vCPUs (Intel Xeon)."]}